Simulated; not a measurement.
{"formula": "Ba3NF3", "space_group": "P2_1/m", "property": "Seebeck coefficient against doping and temperature", "of": {"carriers": "electrons"}, "method": {"name": "Boltzmann equation at a constant relaxation time, on r²SCAN's bands with spin–orbit coupling", "program": "The DFT code and BoltzTraP2 26.3.1", "known_error": "In our only tests with gaps over 1 eV in r²SCAN, on three oxides and TiCoSb, whose gaps reach 2.2 eV, it fell short of all 14 measured coefficients, typically by a third. Our checks add no k-points between the lines that a note describes, so a value can occasionally be off by several times what they show, above all where many bands cross near an edge, as in a supercell."}, "notes": ["Each mass is that of one parabolic band with as many electrons and the same conductivity or Seebeck coefficient.", "While one sign of carrier conducts, the coefficient depends on how the relaxation time changes with energy, and not on its length. The second set of values has scattering in proportion to the density of states, which in doped crystals missed measurements by more, nearly always falling short, and sometimes had the wrong sign.", "The highest power factor is sought among the dopings of 10¹⁷ to 10²¹ per cm³ that give the coefficient the carriers' own sign, and leave the Fermi level within 0.5 eV of the gap.", "Doping only moves the Fermi level in the static crystal's bands, which is crude at 10²¹ per cm³. Phonon drag and polarons are left out, and whether the crystal can be so doped or so heated isn't calculated.", "The remaining notes are on the crystal's structure and ground state.", "The gap in r²SCAN is typically 20 to 30% too narrow, by our tests."], "caution": "Some of these results are doubtful; see the notes after them.", "values": {"net_doping_per_cm3": [1e+18, 1e+19, 1e+20, 1e+21], "seebeck_coefficient_microvolt_per_K": {"300 K": [-512, -314, -127, -27], "600 K": [-586, -388, -195, -61], "900 K": [-635, -438, -243, -93]}, "seebeck_coefficient_with_scattering_by_density_of_states_microvolt_per_K": {"300 K": [-494, -297, -107, 13], "600 K": [-558, -360, -165, 6], "900 K": [-594, -396, -199, -15]}, "seebeck_coefficient_by_axis_microvolt_per_K": {"best conducting": {"300 K": [-510, -312, -124, -30], "600 K": [-583, -385, -192, -65], "900 K": [-634, -436, -242, -97]}, "second": {"300 K": [-510, -312, -124, -23], "600 K": [-582, -384, -190, -52], "900 K": [-627, -430, -235, -82]}, "third": {"300 K": [-597, -404, -234, -31], "600 K": [-682, -483, -275, -72], "900 K": [-706, -507, -304, -111]}}, "conductivity_over_relaxation_time_1e18_per_ohm_m_s": {"300 K": [0.04, 0.4, 3.9, 32], "600 K": [0.039, 0.39, 3.8, 30], "900 K": [0.036, 0.36, 3.6, 28]}, "conductivity_over_relaxation_time_by_axis_1e18_per_ohm_m_s": {"best conducting": {"300 K": [0.065, 0.65, 6.4, 50], "600 K": [0.062, 0.62, 6.1, 47], "900 K": [0.058, 0.57, 5.6, 43]}, "second": {"300 K": [0.052, 0.52, 5.1, 37], "600 K": [0.05, 0.49, 4.8, 34], "900 K": [0.045, 0.45, 4.4, 31]}, "third": {"300 K": [0.0021, 0.022, 0.33, 10], "600 K": [0.0047, 0.049, 0.6, 9.5], "900 K": [0.0066, 0.066, 0.73, 8.5]}}, "undoped_seebeck_coefficient_microvolt_per_K": {"900 K": -717}, "undoped_seebeck_coefficient_with_scattering_by_density_of_states_microvolt_per_K": {"900 K": -871}, "undoped_seebeck_coefficient_by_axis_microvolt_per_K": {"best conducting": {"900 K": -905}, "second": {"900 K": -493}, "third": {"900 K": -1007}}, "undoped_conductivity_over_relaxation_time_1e18_per_ohm_m_s": {"900 K": 0.0012}, "undoped_conductivity_over_relaxation_time_by_axis_1e18_per_ohm_m_s": {"best conducting": {"900 K": 0.0017}, "second": {"900 K": 0.0017}, "third": {"900 K": 0.00019}}, "undoped_carriers_of_each_sign_per_cm3": {"900 K": 2.9e+16}, "fermi_level_above_the_conduction_band_bottom_eV": {"300 K": [-0.1, -0.04, 0.05, 0.33], "600 K": [-0.24, -0.12, 0.02, 0.3], "900 K": [-0.4, -0.22, -0.03, 0.27]}, "conductivity_mass_in_electron_masses": {"300 K": [0.71, 0.71, 0.72, 0.87], "600 K": [0.73, 0.73, 0.73, 0.93], "900 K": [0.77, 0.78, 0.79, 1.0]}, "seebeck_mass_in_electron_masses": {"300 K": [1.2, 1.1, 1.0, 0.91], "600 K": [1.0, 1.0, 0.99, 1.0], "900 K": [1.0, 1.0, 1.0, 1.1]}, "highest_power_factor_over_relaxation_time_1e10_W_per_m_K2_s": {"300 K": 6.5, "600 K": 15, "900 K": 26}, "doping_at_that_power_factor_per_cm3": {"300 K": 7e+19, "600 K": 2e+20, "900 K": 3e+20}, "seebeck_coefficient_at_that_power_factor_microvolt_per_K": {"300 K": -155, "600 K": -151, "900 K": -150}, "gap_of_these_bands_eV": 1.55}, "structure": {"cell": {"a": 7.602, "b": 4.052, "c": 10.602, "beta": 102.14}, "sites": [["Ba", "2e", 0.0831, 0.25, 0.3677], ["Ba", "2e", 0.2247, 0.25, 0.9244], ["Ba", "2e", 0.5933, 0.25, 0.3453], ["N", "2e", 0.1675, 0.25, 0.657], ["F", "2e", 0.0103, 0.25, 0.108], ["F", "2e", 0.5544, 0.25, 0.0977], ["F", "2e", 0.6478, 0.25, 0.6053]], "relaxed_in": "r²SCAN", "starting_structure": "a calculated one from the Alexandria database"}, "ground_state": {"method": "r²SCAN", "program": "dft", "energy_above_hull_meV_per_atom": 41, "magnetic_order": "none"}, "notes_on_the_results": {"notes": ["The bands have a gap of 1.55 eV, against a gap of 1.55 eV without spin–orbit coupling.", "Within 0.3 eV of their bottom, the conduction bands have minima at the zone-boundary point k = (0, 0, 0.5) (one valley) and at Γ (one valley, 0.07 eV higher). Here k is in the reciprocal axes of the conventional cell. Valleys with a barrier of under 15 meV between them count as one. Where two bands cross, the interpolation can make the crossing look like a valley.", "The sums count the calculated bands' states within 1.2 eV of the band edges, with BoltzTraP2's limit on the Fermi function's argument (fd._FD_XMAX) set to 60. For the second set, our script finds the mean squared velocity at each energy in bins of 0.005 meV, on up to eight randomly shifted k-meshes.", "BoltzTraP2 interpolated the bands from 447 k-points that symmetry leaves distinct, and misses further points near the edges by about 1 meV. The crystal's lattice planes lie up to 10.4 Å apart, so each k-point near a band edge was put on a line of 12 across the zone, at right angles to those planes. As a check, the sums were repeated with lines of half as many, and with a Fourier series that is smoother from one line to the next, each time with other random shifts. That changes the given tables of Seebeck coefficients and conductivities by 2% or less, with a coefficient's size taken as at least 86 μV/K and at most 500.", "The undoped values hang on the gap, and the coefficient above all on the assumption that electrons and holes have the same relaxation time. At 900 K they hold only for a perfect crystal, since a real one's defects can outnumber so few carriers. At 300 and 600 K so few carriers cross the gap that they aren't given.", "The values without an axis are for grains of all orientations side by side. In so low a symmetry the axes are the conductivity's principal ones, which are found anew at each doping and temperature. It can conduct under 5% as well along the third as it does at best, so the coefficient there is of little use."]}, "run_times": {"this_property": ["r²SCAN+SOC single point with band energies, 3 runs (14 atoms, 30 k-points): from 20 s (bands at 39 k-points) to 44 s (bands at 100 k-points) on 16 vCPUs, summing to 97 s.", "r²SCAN+SOC single point with band energies (14 atoms, 30 k-points, bands at 203 k-points): 4.8 min on 16 vCPUs (Intel Xeon).", "BoltzTraP2, band interpolation and Boltzmann transport, 3 runs (14 atoms, 10 bands): from 12 s (294 irreducible k-points) to 16 s (447 irreducible k-points) on 4 vCPUs (AMD EPYC), summing to 41 s.", "BoltzTraP2, band interpolation and search for valleys (14 atoms, 10 bands, 250 irreducible k-points): 4 s on 4 vCPUs (AMD EPYC).", "Together these used 1.8 vCPU-hours."]}}